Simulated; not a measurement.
{"material": "amorphous Sb₄₇Te₂₉S₂₄", "family": "selector and phase-change alloys", "design": {"base": "Sb", "second": "S", "second_percent": 24, "third": "Te", "third_percent": 29, "fourth": null, "fourth_percent": 0}, "nominal_atomic_percent": {"S": 24.0, "Sb": 47.0, "Te": 29.0}, "method": "A learned potential (a NEP) cooled 6 melts of about 100 atoms (starting temperature 1200 K) at 0.7 to 2.1 K/ps, under 0.3 GPa, and another, PET-MAD, annealed them. r²SCAN+rVV10 then relaxed each glass's atoms and volume at 0 K. The melts were cooled under a load, which was chosen to bring six trial glasses near their measured densities. So fast a quench leaves more disorder than a real glass has, and the composition may really crystallise or unmix. The cells were relaxed in r²SCAN+rVV10 at one k-point, without spin, first by VASP and then more tightly by our DFT code, which moved a cell's atoms by up to 0.49 Å. The density, the neighbours, the spectrum and HSE06's levels are our DFT code's, of the cells as it left them. The moduli, the formation energy and any dielectric constant are VASP's, of the cells as VASP had left them. A cell counts as relaxed if no force is over 0.15 eV/Å. A learned potential proposes how the ions follow a strain or a field, and directions in which it slides are pinned. That can leave one cell's modulus a fifth too high. The moduli are Voigt's averages, an upper bound. Neighbours are counted within 0.4 Å of the sum of their covalent radii but not across four-membered rings, and their means are over the atoms. The mean bond length averages each kind of bond's median. The formation energy is from the elements' crystals and molecules, whose runs had their own cutoff and k-meshes, with no correction. The electrons' responses are plain r²SCAN's. The spectrum is our DFT code's, of independent electrons on a 2×2×2 mesh, with the empty bands raised by HSE06's shift. Tauc's line is fitted where α is 100,000 to 400,000 per cm. The index is at 1550 nm, from that spectrum alone. The index leaves out the defects' absorption, below the Tauc gap or under 0.25 eV in r²SCAN. From that cut up to the foot of the range of Tauc's fit, or to 0.2 eV above the cut if that is higher, ε₂ is capped by a curve of Tauc's form, (1 − cut/E)², which is scaled to meet the spectrum there, so that ε₂ falls to zero with no step. That shape is a choice. The index's standard error holds the cut and the cap still. A nearly gapless cell's index can be a fifth from the others'. In plain r²SCAN the mean gap of the cells is 0.60 eV at Γ, but 0.39 eV on the spectrum's mesh, so a gap at Γ can overstate a cell's band gap.", "check_against_measurements": {"summary": "Against measurements on chalcogenide films and glasses, this method's mean error, and its root-mean-square error in a change, were: density 3% low and 4% (32 cases, and 1 with no value); Young's modulus 14% low and 20% (32 cases); index 7% high and 11% (18 cases); dielectric constant κ 4% high and 24% (8 cases, and 2 with no value); Tauc gap 22% low and 29% (27 cases). Over amorphous materials of all sorts, they were 1% high and 2% for 50 bond lengths, and 1% high and 13% for 53 coordination numbers. Between like materials the Tauc gap did no better than predicting no change. There were too few cases to judge dielectric constant κ. No formation energy or thermal conductivity was compared. The check didn't have the cap on the spectrum, or our DFT code's relaxation, spectra and levels, so the errors with those are untested.", "properties": {"density": {"bar": "met", "least_change_taken_as_resolved": "10%"}, "Young's modulus": {"bar": "missed, with an error in a change of 20%, against a bar of 13% and 44% for predicting no change", "least_change_taken_as_resolved": "22%"}, "refractive index": {"bar": "missed, with an error in a change of 11%, against a bar of 3.5% and 22% for predicting no change", "least_change_taken_as_resolved": "13%"}, "mean bond length": {"bar": "missed, with an error in a change of 2.7% among films, against a bar of 2% and 22% for predicting no change", "least_change_taken_as_resolved": "4%"}, "mean coordination number": {"bar": "missed, with an error in a change of 13% (15% among films), against a bar of 10% and 69% for predicting no change", "least_change_taken_as_resolved": "17%"}}, "failed": {"Tauc gap, between like materials": "an error in a change of 29%, against a bar of 9% and 24% for predicting no change"}}, "density_g_per_cm3": {"mean": 5.325, "standard_error": 0.015, "cells": 6}, "youngs_modulus_gpa": null, "refractive_index": {"mean": 4.204, "standard_error": 0.081, "cells": 6}, "tauc_gap_ev": {"mean": 0.783, "standard_error": 0.071, "cells": 6}, "mean_coordination": {"mean": 2.59, "standard_error": 0.022, "cells": 6}, "mean_bond_length_angstrom": {"mean": 2.736, "standard_error": 0.004, "cells": 6}, "formation_energy_ev_per_atom": {"mean": -0.061, "standard_error": 0.002, "cells": 6}, "reuss_lower_bound_on_youngs_modulus_gpa": null, "neighbours": {"S": {"Sb": {"number": 2.049, "median_distance_angstrom": 2.495}}, "Sb": {"S": {"number": 1.046, "median_distance_angstrom": 2.495}, "Sb": {"number": 0.78, "median_distance_angstrom": 2.916}, "Te": {"number": 1.309, "median_distance_angstrom": 2.875}}, "Te": {"Sb": {"number": 2.121, "median_distance_angstrom": 2.875}, "Te": {"number": 0.034, "median_distance_angstrom": 2.793}}}, "spectrum": {"note": "Near and below the gap it includes the defect states that so fast a quench leaves. There one cell's transition can dominate, and so coarse a mesh can exaggerate it. Points that those lowest transitions dominate are left out.", "photon_energy_ev": [0.8, 1.3, 1.8, 2.3, 2.8, 3.3, 3.8], "epsilon_2": [1.991, 6.627, 12.285, 16.533, 18.051, 16.961, 14.815]}, "each_cells_hse06_gap_between_levels_at_gamma_ev": [0.948, 0.995, 0.495, 0.65, 0.899, 0.905], "hse06_shift_of_the_spectrum_ev": 0.277, "each_cells_refractive_index": [4.06, 4.108, 4.103, 4.577, 4.15, 4.207], "notes_on_the_results": {"why_null": "Values of youngs_modulus_gpa and reuss_lower_bound_on_youngs_modulus_gpa that aren't known to be sound are left out.", "remarks": ["1 of the 6 melts showed Bragg peaks at first, and ended amorphous only when cooled again, faster.", "Cell 2 gave no response to a field. As VASP had left it, its electrons didn't converge along every axis, and its response is left out.", "Cell 3 gave no response to a field. As VASP had left it, its ε∞ was very uneven or far too large, as a level in the gap can make it, and is left out.", "Cell 4 gave no response to a field. The electrons didn't reach self-consistency.", "HSE06's highest filled and lowest empty levels at Γ may be a defect's.", "HSE06's shift is how much further apart it puts the six levels on each side of the gap, on average, than r²SCAN does.", "Tauc's line is fitted to the cells' mean r²SCAN spectrum of independent electrons, raised by HSE06's shift, where α is 100,000 to 400,000 cm⁻¹.", "The cells that have a spectrum have a mean density of 5.325 g/cm³.", "These cells' mean spectrum absorbs at the index's wavelength (α is about 20,000 cm⁻¹, before any cap), so that figure is the real part.", "The index depends on the place and the shape of its cut. With a linear ramp from 0.2 eV below the cut to 0.2 eV above it, in place of the cap, it would be 4.266."]}, "run_times": ["melt and quench on a learned NEP in LAMMPS, and an anneal on PET-MAD-S 1.6, 6 runs (99 to 101 atoms): 672 to 1,347 s each on 4 vCPUs (AMD EPYC, Intel Xeon).", "r²SCAN+rVV10 relaxation in our DFT code, 6 runs (99 to 101 atoms): 63 to 172 s each on 8 vCPUs (AMD EPYC, Intel Xeon).", "r²SCAN optical spectrum and HSE06 levels in our DFT code, 6 runs (99 to 101 atoms): 110 to 163 s each on 16 vCPUs (AMD EPYC)."]}